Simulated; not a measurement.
{"formula": "RbCuHfSe2S", "space_group": "Cmcm", "property": "electric field gradients and quadrupole couplings", "method": {"name": "r²SCAN", "program": "dft", "known_error": "In our tests on 74 crystals, 83 quadrupole couplings of various elements lay typically 10% from the measured ones, and within 25% four times in five, though small ones can be far off."}, "notes": ["The gradients are for atoms at rest. Vzz is the tensor's principal value of largest size. A coupling is the size of eQVzz/h, for the isotope's tabulated quadrupole moment Q (Stone, IAEA, INDC(NDS)-0833, 2021).", "Spin–orbit coupling is left out, which can move the gradients at and beside Hf. In our tests it moved some heavy elements' by next to nothing, and Bi's in Bi₂Se₃ by over half.", "The remaining notes are on the crystal's structure and ground state.", "r²SCAN puts Cu's and Ag's filled d levels too high, so such a compound's gap is typically 0.6 to 1.1 eV too narrow, and can close."], "caution": "Some of these results are doubtful; see the notes after them.", "structure": {"cell": {"a": 3.844, "b": 15.109, "c": 9.923}, "sites": [["Rb", "4c", 0, 0.2626, 0.25], ["Cu", "4c", 0, 0.5333, 0.25], ["Hf", "4a", 0, 0, 0], ["Se", "8f", 0, 0.3791, 0.5478], ["S", "4c", 0, 0.9472, 0.25]], "relaxed_in": "r²SCAN", "starting_structure": "a calculated one from the Open Quantum Materials Database"}, "values": {"sites": {"Rb": {"Vzz_1e21_V_per_m2": 4.21, "asymmetry": 0.31, "isotope": "87Rb", "quadrupole_coupling_size_MHz": 13.6, "highest_NQR_line_MHz": 6.91}, "Cu": {"Vzz_1e21_V_per_m2": 1.97, "asymmetry": 0.57, "Vzz_axis": "along c", "isotope": "63Cu", "quadrupole_coupling_size_MHz": 10.5, "highest_NQR_line_MHz": 5.52}, "Hf": {"Vzz_1e21_V_per_m2": 4.03, "asymmetry": 0.95, "isotope": "177Hf", "quadrupole_coupling_size_MHz": 328, "highest_NQR_line_MHz": 63.6}, "Se": {"Vzz_1e21_V_per_m2": 5.25, "asymmetry": 0.63}, "S": {"Vzz_1e21_V_per_m2": -2.29, "asymmetry": 0.73, "isotope": "33S", "quadrupole_coupling_size_MHz": 3.84, "highest_NQR_line_MHz": 2.08}}}, "ground_state": {"method": "r²SCAN", "program": "dft", "energy_above_hull_meV_per_atom": 0, "magnetic_order": "none"}, "notes_on_the_results": {"notes": ["By Löwdin's projections, Cu's d orbitals hold 9.75 electrons, and dxy + dx²−y² − (dxz + dyz)/2 − dz² is +0.05, with z along the axis of Vzz. These counts move charge from anions to cations, so they compare only between sites with like neighbours, and to about 0.03 electron. A positive imbalance makes Vzz more positive, but uneven p orbitals, which aren't counted, often outweigh it.", "Where the asymmetry is near 1, Vzz's sign and axis say little."]}, "run_times": {"this_property": ["r²SCAN single point with electric field gradients (12 atoms, 144 k-points): 37 s on 4 vCPUs (Intel Xeon).", "r²SCAN single point (12 atoms, 144 k-points): 49 s on 4 vCPUs (Intel Xeon).", "Together these used 5.7 vCPU-minutes."]}}